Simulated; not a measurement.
{"formula": "PbHgI2", "space_group": "R3m", "property": "band gap", "method": {"name": "HSE06, without phonons or spin–orbit coupling, but for the values that name the coupling", "program": "dft", "known_error": "In our tests on ten halides of Tl or Pb, HSE06 without spin–orbit coupling missed the measured gap by 0.3 eV on average, either way."}, "notes": ["The change that spin–orbit coupling makes to the gap is from HSE06 made self-consistent with it.", "In our tests on five halides of Tl or Pb, HSE06's gap with the coupling was 0.4 to 1.0 eV narrower than the measured one."], "caution": "The crystal's structure or ground state is in some doubt; see the notes after the results.", "structure": {"cell": {"a": 4.488, "c": 28.693}, "sites": [["Pb", "3a", 0, 0, 0], ["Hg", "3a", 0, 0, 0.1669], ["I", "3a", 0, 0, 0.4004], ["I", "3a", 0, 0, 0.5995]], "relaxed_in": "r²SCAN+rVV10", "starting_structure": "a calculated one from the Alexandria database"}, "values": {"band_gap_eV": 2.32, "gap_type": "direct", "valence_top_at": "Γ", "conduction_bottom_at": "Γ", "least_direct_gap_eV": 2.32, "band_gap_with_spin_orbit_eV": 1.57, "least_direct_gap_with_spin_orbit_eV": 1.57}, "ground_state": {"method": "r²SCAN+rVV10", "program": "dft", "energy_above_hull_meV_per_atom": 99, "band_gap_eV": 2.08, "band_gap_with_spin_orbit_eV": 1.34, "magnetic_order": "none"}, "notes_on_the_results": {"notes": ["The remaining notes are on the crystal's structure and ground state.", "The crystal's strongest bonds, judged by their lengths, formed layers before its relaxation, and now form a three-dimensional network."]}, "run_times": {"this_property": ["HSE06 single point with band energies (4 atoms, 50 k-points, bands at 2 k-points): 17 s on 16 vCPUs (Intel Xeon).", "HSE06 single point (4 atoms, 25 k-points): 6 s on 16 vCPUs (Intel Xeon).", "HSE06+SOC single point (4 atoms, 25 k-points): 39 s on 16 vCPUs (Intel Xeon).", "Together these used 17 vCPU-minutes."]}}